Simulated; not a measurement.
{"formula": "Pr3Ni4Ge4", "space_group": "Immm", "property": "orbital make-up of the electronic states", "method": {"name": "r²SCAN, with Löwdin's projections of the states", "program": "our DFT code", "known_error": "In our tests on 61 crystals, our DFT code and VASP agreed within 0.05 eV on a centre and 1 point on a share nine times in ten, but another choice of orbitals often changes a share by 10 to 60% of itself, and typically moves a centre by 0.1 eV, or by 0.3 for an early metal's d and 0.7 for a metal's p."}, "notes": ["Our DFT code projects the states on free atoms' orbitals, made orthogonal by Löwdin's method, and our own script averages over energy, so counts and shares are approximate.", "A shell's centre is the mean energy of the middle 80% of its filled states, over all its element's atoms, and its marks are the means around their 10% and 90% points. Its count includes its share of the bonds, so a formally empty shell has one too.", "Energies are from the Fermi level, and states are counted down to −12 eV, or −17 for Pr 5d, Ge 4s and Ge 4p. A shell may have gaps between its marks, so its centre is a mean and needn't be a level. Weight in a distant band can pull a mark far out, and the centre too.", "Densities of states are of both spins, and are converged to about 5%, except beside narrow peaks and in dips. Those at the Fermi level are averaged over about 0.1 eV, so beside a steep edge they take in its tail.", "The rest of the states lies in shells that aren't named, such as most elements' outer s, or in no orbital, as between the atoms. Most metals' empty p shells aren't projected on, so their neighbours' counts and shares take in part of that weight.", "The d shell of Pr is wide enough to take in part of the neighbours' states, so its weight in the filled states and at the Fermi level can be too high.", "The remaining notes are on the crystal's structure and ground state.", "Pr is calculated as trivalent, with its 4f electrons held in the core, so their moment and levels are left out. Its PAW file is pslibrary's, regenerated with an added f projector that was set by agreement with VASP."], "values": {"filled_shells": {"Pr 5d": {"electrons_per_atom": 2.2, "centre_eV": -2.33, "lower_mark_eV": -7.0, "upper_mark_eV": -0.3}, "Ni 3d": {"electrons_per_atom": 8.9, "centre_eV": -1.92, "lower_mark_eV": -3.2, "upper_mark_eV": -0.8}, "Ge 4s": {"electrons_per_atom": 1.4, "centre_eV": -8.75, "lower_mark_eV": -10.7, "upper_mark_eV": -4.7}, "Ge 4p": {"electrons_per_atom": 3.0, "centre_eV": -2.91, "lower_mark_eV": -5.7, "upper_mark_eV": -0.6}}, "states_at_the_fermi_level_per_eV_per_atom": 0.72, "mean_states_per_eV_per_atom_in_ranges_from_the_fermi_level": {"−1.5 to 0 eV": 0.99, "−0.3 to 0 eV": 0.76, "0 to 0.3 eV": 0.61, "0 to 1.5 eV": 0.51}, "shares_at_the_fermi_level_percent": {"Ni 3d": 35, "Pr 5d": 28, "Ge 4p": 27, "Ge 4s": 2, "the rest": 8}, "states_at_the_fermi_level_per_eV_per_atom_of_its_element": {"Pr 5d": 0.75, "Ni 3d": 0.69, "Ge 4s": 0.04, "Ge 4p": 0.53}}, "structure": {"cell": {"a": 4.124, "b": 4.183, "c": 23.999}, "sites": [["Pr", "2a", 0, 0, 0], ["Pr", "4j", 0.5, 0, 0.1485], ["Ni", "4i", 0, 0, 0.4504], ["Ni", "4j", 0.5, 0, 0.2996], ["Ge", "4i", 0, 0, 0.25], ["Ge", "4j", 0.5, 0, 0.4002]], "relaxed_in": "r²SCAN", "starting_structure": "a calculated one from the Materials Project"}, "ground_state": {"method": "r²SCAN", "program": "our DFT code", "energy_above_hull_meV_per_atom": 67, "magnetic_order_without_4f_moments": "none"}, "notes_on_the_results": {"notes": ["Within 1.5 eV of the Fermi level the density of states, per eV and atom and averaged over about 0.1 eV, is highest (1.55) at the lower end of that range. Within 1.5 eV of the Fermi level it is lowest (0.33) at the upper end of that range.", "The remaining notes are on the crystal's structure and ground state.", "The crystal lies 67 meV per atom above another structure of this formula, one from the Materials Project in space group Immm too but with its atoms arranged differently."]}, "run_times": {"this_property": ["Our DFT code, r²SCAN single point with density of states (11 atoms, 9×9×9 k-mesh, 16×16×16 k-mesh for the density of states): 87 s on 16 vCPUs (AMD EPYC)."]}}